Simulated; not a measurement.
{"defect": "interstitial H", "place": "3.2 Å into the amorphous SiO₂ from interface 1, GaN(1-100) under SiO₂", "stack": "SiO₂ on GaN(1-100)", "series": ["interstitial H in a stack of SiO₂ on GaN(1-100), by its depth at interface 1, GaN(1-100) under SiO₂"], "model": "The clean cell has 269 atoms and is 12.7 × 10.4 Å in the plane. It repeats 13 Å of GaN and 12 Å of amorphous SiO₂, with no vacuum. In the plane the GaN has r²SCAN's lattice constant (a = 3.184 Å). The film is one small, fully bonded network of about 2.2 g/cm³, which stands in for the glass. Each face has seven Ga–O and seven N–Si bonds to the film. The cell is one of 48 networks that were annealed by switching bonds under a model of springs, with four H atoms on chosen sorts of site. The learned potential PET-MAD relaxed the lowest, and r²SCAN chose among eight for a low energy, a clean gap, a small field in the channel and a usual density. The cell was aged until 47 anneals and pushes with PET-MAD proposed nothing that r²SCAN put 0.01 eV lower. r²SCAN then relaxed its atoms and its period. A real interface has many local structures, and this is only one.", "method": "Plane-wave PAW DFT in our DFT code, with waves that fade out about a cutoff of 510 eV and end at 561, the one k-point (¼, ¼, ¼) and 0.01 eV of Gaussian smearing. The meta-GGA r²SCAN and the screened hybrid HSE06 each relaxed all the atoms, at a fixed lattice. The learned potential PET-MAD, which knows no charge, relaxed 70 starts near this site and proposed 24 forms. Rough neutral single points, and then the relaxed states' orbitals, suggested which charges could be stable with the Fermi level between about -1.1 and 4.8 eV on HSE06's scale below. No charge past ±4 was tried, nor past ±2 in a cell that differs from the clean one only by an O atom or an added H. r²SCAN relaxed the likeliest forms, and some that were built by rule, with the charge +1, 0 or −1. In each charge that it held, it also relaxed any new form among the lowest two that another learned potential found from those forms and 32 or more distortions. That search had two rounds, whose starts and forms are counted together, repeats included. The second had more and other distortions, and handed up to twice as many forms to r²SCAN. At the last, a lower form also counted if its spin lay on atoms further out, of any element, that the defect's own rebonding had left short of a bond. At the last, one or more charges were also relaxed from the next charge's atoms. HSE06 relaxed the lowest of them and further starts, with the charge +1, 0 or −1. Each charge's lowest state was then solved again, in every functional, with a free spin and a search for lower electronic states. A charge counts only if it stays at the defect. Its periodic images are removed by this study's own solution of Komsa and Pasquarello's model, with a Gaussian charge and a fitted dipole between layers of calculated permittivity, lined up at the far atoms. As a check, HSE06 relaxed each state again in a cell of twice the area, without that search. A layer's band edges are calculated apart, in the same functional on a k-mesh, and lined up by the potential at its inner atoms. They are the bulk material's, and lack a thin layer's confinement, though a monolayer's are those of the lone sheet. A crystal's have r²SCAN's shift from spin–orbit coupling, which nothing else has, and a glass's lie in the tails of its bands. No energy has vibrations or temperature.", "known_errors": "Against 10 measured levels of dangling bonds at Si and SiC under SiO₂, HSE06 was 0.58 eV off on average (28% of the gap). That failed our check, as it did no better between like cases than predicting no change. On Si its +1/0 levels were on average 0.31 eV too low (28%), and its 0/−1 levels 0.13 eV too high (12%). On SiC those of a C adatom over a second-layer C, which may not be the measured centre, were 2.01 eV too high (62%). On the hollow site, which was tried afterwards, its +1/0 level was 0.43 eV too low (13%), and its 0/−1 level 0.92 eV too high (28%). Against 46 measured levels of main-group defects in bulk crystals, placed in the middle of such stacks' channels, HSE06 gave a value for 43, and was 0.13 eV off on average (7% of the gap). That missed our marks, but beat predicting no change between like cases. Against 24 measured levels of transition metals placed likewise, HSE06 was 0.18 eV off on average (13% of the gap). That passed our check. Against 9 measured levels in insulators, which are less surely assigned, HSE06 gave a value for 7, and was 0.54 eV off on average (8% of the insulator's calculated gap), mostly too low. That missed our marks, but beat predicting no change between like cases. Against 36 measured valence offsets at insulators, HSE06 was 0.73 eV off on average (36% of their size), mostly too low. That missed our marks, but beat predicting no change between like cases. HSE06's isotropic hyperfine couplings were a median of 22% from 9 measured ones. That missed our marks, but beat predicting no change between like cases. A 4×4 k-mesh moved r²SCAN's formation energies of seven defects by up to 0.03 eV (about 1%) in a stack on Si that is 12 Å wide, and a Si vacancy's by 0.18 eV (about 5%) in one of 11 Å. The search for forms had one round unless the method says two, and it can miss a lower one, above all in a glass. After one round, a harder search put some charge over 0.1 eV lower in r²SCAN in 18 of 70 random defects, by 0.55 eV on average (19% of those formation energies) and up to 1.3. After two, a third round did so in 8 of 50 others, by 0.47 eV on average (23% of those formation energies) and up to 1.0. A state with fewer than two unpaired electrons had our DFT code's light search for lower electronic states, and its standard one lowered none of 180 such states. In 139 defects, VASP's r²SCAN levels on the same structures differed by 0.02 eV on average (0.8% of the first layer's HSE06 gap).", "notes": ["In HSE06's charge 0 and −1 the defect's rebonding has left N160 short of a bond, about 5 Å away and 1.1 Å into the GaN from interface 1, GaN(1-100) under SiO₂. In charge 0 an unpaired electron is centred there. A carrier on such an atom counts as staying at the defect, but the place given and the model of the images don't follow it there. ", "The defect may have further levels in its own layer's wider gap, since a charge whose orbital lies in the bands of GaN can't be kept on it here.", "In charge +1 it lies 1.1 Å into the amorphous SiO₂ from interface 1, GaN(1-100) under SiO₂.", "At a level outside the gap of GaN, one of the two charges would in time give its carrier to those bands. It stays at the defect here, since this thin cell's gap is wider or its own atoms hold it."], "conventions": "Edges, levels and orbitals count from each functional's own valence edge of GaN, where that layer comes nearest to the defect. A formation energy has the Fermi level there, and exchanges atoms with H₂ molecules. Atoms keep their numbers in the clean stack. The near atoms' places count from the defect's centre, with z across the layers. Each is at its periodic image nearest that, so a bond may cross the cell's edge. An IAO charge is an atom's charge in our DFT code's intrinsic atomic orbitals. A distortion includes any shift of whole layers against each other, which so small a cell can exaggerate.", "band_edges_eV": {"HSE06": {"GaN": {"valence": 0.0, "conduction": 3.21}, "amorphous SiO₂": {"valence": -0.99, "conduction": 6.48}}, "HISS": {"GaN": {"valence": 0.0, "conduction": 4.06}, "amorphous SiO₂": {"valence": -1.25, "conduction": 7.3}}, "TASK": {"GaN": {"valence": 0.0, "conduction": 3.11}, "amorphous SiO₂": {"valence": -0.83, "conduction": 7.66}}, "r²SCAN": {"GaN": {"valence": 0.0, "conduction": 2.36}, "amorphous SiO₂": {"valence": -0.71, "conduction": 5.65}}, "G₀W₀ from HSE06, in the bulk crystal, on HSE06's scale, with no like correction to the defect's levels": {"known_error": "G₀W₀'s edges aren't shown to be better than the hybrids'. It has no vertex terms or vibrations, its gap of Si is 1.41 eV, or 26% over the 1.12 measured at room temperature, and a start from r²SCAN made seven crystals' gaps 6 to 15% narrower.", "GaN": {"valence": -0.8, "conduction": 3.11}}}, "lowest held charges as the Fermi level rises through the gap of GaN": {"HSE06": ["+1", "−1"], "HISS": ["+1", "−1"], "TASK": ["+1", "−1"], "r²SCAN": ["+1"]}, "charge_transition_levels": [{"charges": "+1/0", "eV": {"HSE06": 4.5, "HISS": 4.84, "TASK": 3.67, "r²SCAN": 3.68}, "against GaN": {"over the conduction edge": ["HSE06", "HISS", "TASK", "r²SCAN"]}, "in_HSE06": {"both_charges_can_be_the_lowest": false, "mass_weighted_distortion_angstrom_root_u": 7.8, "note": "The two charges differ in their bonds, so the distortion and any relaxation energy include that rebonding, which may have a barrier.", "from the edges of GaN, eV": {"over_valence": 4.5, "under_conduction": -1.29}, "from the edges of amorphous SiO₂, eV": {"over_valence": 5.5, "under_conduction": 1.97}, "eV in a cell of twice the area": 4.51}}, {"charges": "+1/−1", "eV": {"HSE06": 3.16, "HISS": 3.57, "TASK": 2.45, "r²SCAN": 2.49}, "against GaN": {"in the gap": ["HSE06", "HISS", "TASK"], "over the conduction edge": ["r²SCAN"]}, "in_HSE06": {"both_charges_can_be_the_lowest": true, "mass_weighted_distortion_angstrom_root_u": 7.6, "note": "The two charges differ in their bonds, so the distortion and any relaxation energy include that rebonding, which may have a barrier.", "from the edges of GaN, eV": {"over_valence": 3.16, "under_conduction": 0.05}, "from the edges of amorphous SiO₂, eV": {"over_valence": 4.16, "under_conduction": 3.31}, "eV in a cell of twice the area": 3.2}}, {"charges": "0/−1", "eV": {"HSE06": 1.82, "HISS": 2.31, "TASK": 1.24, "r²SCAN": 1.3}, "against GaN": {"in the gap": ["HSE06", "HISS", "TASK", "r²SCAN"]}, "in_HSE06": {"both_charges_can_be_the_lowest": false, "mass_weighted_distortion_angstrom_root_u": 2.5, "from the edges of GaN, eV": {"over_valence": 1.82, "under_conduction": 1.39}, "from the edges of amorphous SiO₂, eV": {"over_valence": 2.82, "under_conduction": 4.65}, "at the fixed atoms of charge 0": {"vertical_level_eV": 2.62, "relaxation_energy_eV": 0.79}, "eV in a cell of twice the area": 1.88}}], "U = E(q+1) + E(q−1) − 2E(q), in eV, by q": {"0": {"HSE06": -2.68, "HISS": -2.53, "TASK": -2.44, "r²SCAN": -2.37}}, "charge_states": [{"charge": "+1", "formation_energy_eV": {"HSE06": -2.31, "HISS": -2.72, "r²SCAN": -1.66}, "in_HSE06": {"net_spin_moment_mu_B": 0, "atoms": [{"atom": "H270", "bonds_angstrom": {"O239": 0.99}, "iao_charge": 0.42}], "new_bonds_angstrom": {"O239–H270": 0.99}, "largest_move_of_a_host_atom_angstrom": {"within 5 Å": 0.22, "beyond": 0.05}, "included_correction_for_periodic_images_eV": 0.14, "near_atoms_angstrom": {"O208": [1.33, -0.99, -1.64], "Si189": [-0.08, -0.84, -2.32], "O216": [-0.26, 1.15, 2.2], "O239": [-0.3, 0.86, -2.34], "O252": [-1.47, -1.33, -1.66], "H270": [-1.22, 1.06, -2.06], "O245": [-0.35, -1.35, 2.56], "Si166": [0.09, 2.58, 1.62], "O241": [1.49, 2.53, 0.81], "O211": [0.32, -3.01, 0.7], "O228": [2.19, -1.59, 1.61], "O249": [-1.01, 2.98, 0.54], "Si194": [0.83, -2.33, 2.07], "Si176": [-0.73, 0.04, 3.26], "Si183": [2.9, -0.79, -2.07], "Si185": [3.54, -1.3, 0.81], "O212": [3.59, -1.51, -0.82]}}, "change of HSE06's formation energy in a cell of twice the area, eV": -0.01, "higher_forms_without_the_electronic_search": {"r²SCAN": [{"eV_higher": 0.6, "net_spin_moment_mu_B": 0, "new_bonds_angstrom": {"O241–H270": 1.0}}, {"eV_higher": 0.73, "net_spin_moment_mu_B": 0, "new_bonds_angstrom": {"O245–H270": 0.97}}, {"eV_higher": 0.88, "net_spin_moment_mu_B": 0, "new_bonds_angstrom": {"O228–H270": 0.98}}, {"eV_higher": 0.97, "net_spin_moment_mu_B": 0, "new_bonds_angstrom": {"O216–H270": 0.98}}, {"eV_higher": 4.41, "net_spin_moment_mu_B": 0, "new_bonds_angstrom": {"Si189–H270": 1.46}, "broken_bonds_angstrom": {"N160–Si189": 3.11}}]}}, {"charge": "0", "formation_energy_eV": {"HSE06": 2.2, "HISS": 2.11, "r²SCAN": 2.02}, "in_HSE06": {"net_spin_moment_mu_B": 1, "atoms": [{"atom": "H270", "bonds_angstrom": {"Si189": 1.458}, "iao_charge": -0.16}, {"atom": "N160", "bonds_angstrom": {"Ga143": 1.902, "Ga138": 1.908, "Ga159": 1.932}, "bond_angles_degrees": [116.7, 117.4, 119.7], "iao_charge": -0.58, "iao_charge_in_the_clean_stack": -0.94}, {"atom": "Si189", "bonds_angstrom": {"H270": 1.458, "O239": 1.598, "O208": 1.641, "O252": 1.65}, "bond_angles_degrees": [106.3, 106.3, 108.4, 110.6, 112.5, 112.6], "iao_charge": 1.55, "iao_charge_in_the_clean_stack": 1.73}], "new_bonds_angstrom": {"Si189–H270": 1.46}, "broken_bonds_angstrom": {"N160–Si189": 3.2}, "largest_move_of_a_host_atom_angstrom": {"within 5 Å": 1.06, "beyond": 0.11}, "hirshfeld_spins": {"N160": 0.76}, "hyperfine_couplings_MHz": [{"atom": "N160", "isotope": "N-14", "isotropic": 37.6, "principal_values": [-3.0, -2.9, 118.6]}, {"atom": "Ga138", "isotope": "Ga-69", "isotropic": -108.4, "principal_values": [-110.7, -109.4, -105.0]}, {"atom": "Ga159", "isotope": "Ga-69", "isotropic": -96.0, "principal_values": [-101.9, -97.5, -88.7]}, {"atom": "O208", "isotope": "O-17", "isotropic": -24.3, "principal_values": [-41.0, -16.1, -15.9]}], "localised_orbitals": [{"eV": 2.56, "spin": "down", "filling": 0.0, "share_on_the_near_atoms": 0.83, "largest_shares": {"N160": 0.69}}], "included_correction_for_periodic_images_eV": 0.0, "near_atoms_angstrom": {"H270": [0.0, 0.0, 0.0], "Si189": [-0.14, -0.14, -1.45], "O252": [-1.43, -1.12, -1.75], "O239": [-0.24, 1.27, -2.19], "O208": [1.17, -0.9, -2.08], "O216": [-0.27, 1.19, 2.27], "O245": [-0.39, -1.34, 2.56], "O241": [1.45, 2.54, 0.82], "O211": [0.35, -2.96, 0.66], "Si166": [0.06, 2.6, 1.64], "O228": [2.16, -1.52, 1.68], "Si194": [0.8, -2.31, 2.06], "O249": [-1.08, 3.0, 0.61], "Si176": [-0.76, 0.05, 3.28], "Si183": [2.79, -0.77, -2.16], "O212": [3.31, -1.52, -0.83], "Si185": [3.46, -1.28, 0.77], "N160": [0.07, -1.64, -4.26], "Ga159": [0.07, -3.51, -3.77], "Ga143": [1.71, -0.88, -4.84], "Ga138": [-1.53, -0.85, -4.94]}}, "change of HSE06's formation energy in a cell of twice the area, eV": -0.01, "higher_forms_without_the_electronic_search": {"HSE06": [{"eV_higher": 0.22, "net_spin_moment_mu_B": 1}], "r²SCAN": [{"eV_higher": 0.31, "net_spin_moment_mu_B": 1}]}}, {"charge": "−1", "formation_energy_eV": {"HSE06": 4.02, "HISS": 4.43, "r²SCAN": 3.32}, "in_HSE06": {"net_spin_moment_mu_B": 0, "atoms": [{"atom": "H270", "bonds_angstrom": {"Si189": 1.462}, "iao_charge": -0.18}, {"atom": "N160", "bonds_angstrom": {"Ga138": 1.826, "Ga143": 1.826, "Ga159": 1.849}, "bond_angles_degrees": [115.5, 115.9, 117.7], "iao_charge": -0.95, "iao_charge_in_the_clean_stack": -0.94}, {"atom": "Si189", "bonds_angstrom": {"H270": 1.462, "O239": 1.601, "O208": 1.627, "O252": 1.653}, "bond_angles_degrees": [105.3, 107.8, 108.8, 110.4, 111.4, 113.0], "iao_charge": 1.56, "iao_charge_in_the_clean_stack": 1.73}], "new_bonds_angstrom": {"Si189–H270": 1.46}, "broken_bonds_angstrom": {"N160–Si189": 3.13}, "largest_move_of_a_host_atom_angstrom": {"within 5 Å": 1.08, "beyond": 0.07}, "included_correction_for_periodic_images_eV": 0.03, "near_atoms_angstrom": {"H270": [-0.13, 0.07, 0.03], "Si189": [-0.14, -0.17, -1.41], "O208": [1.25, -0.93, -1.8], "O252": [-1.45, -1.14, -1.68], "O239": [-0.21, 1.21, -2.21], "O216": [-0.26, 1.21, 2.3], "O245": [-0.35, -1.33, 2.55], "O241": [1.46, 2.54, 0.82], "O211": [0.32, -2.98, 0.65], "Si166": [0.06, 2.61, 1.63], "O228": [2.19, -1.58, 1.62], "Si194": [0.82, -2.32, 2.03], "O249": [-1.09, 3.0, 0.62], "Si176": [-0.74, 0.04, 3.28], "Si183": [2.82, -0.78, -2.12], "Si185": [3.52, -1.31, 0.75], "O212": [3.49, -1.53, -0.86], "N160": [0.05, -1.6, -4.19], "Ga159": [0.06, -3.4, -3.8], "Ga143": [1.63, -0.92, -4.82], "Ga138": [-1.47, -0.9, -4.93]}}, "change of HSE06's formation energy in a cell of twice the area, eV": 0.05, "higher_forms_without_the_electronic_search": {"r²SCAN": [{"eV_higher": 0.91, "net_spin_moment_mu_B": 0, "new_bonds_angstrom": {"Ga157–Si189": 2.43, "O239–H270": 0.96}, "broken_bonds_angstrom": {"Ga157–O239": 3.39, "N160–Si189": 2.77}}, {"eV_higher": 1.54, "net_spin_moment_mu_B": 0, "new_bonds_angstrom": {"Si170–H270": 1.52}}, {"eV_higher": 1.65, "net_spin_moment_mu_B": 0, "new_bonds_angstrom": {"Si166–H270": 1.5}}, {"eV_higher": 1.73, "net_spin_moment_mu_B": 0, "new_bonds_angstrom": {"Si194–H270": 1.49}}, {"eV_higher": 1.85, "net_spin_moment_mu_B": 0, "new_bonds_angstrom": {"Si185–H270": 1.49}}]}}], "agreement_of_the_functionals": {"formation_energies_of_one_sign": "3 of 3"}, "run_times": ["r²SCAN relaxation in our DFT code, 24 runs (269 to 270 atoms): 61 to 978 s each on 16 vCPUs (AMD EPYC, Intel Xeon).", "search of the defect's forms with the learned potential PET-MAD, 2 runs (270 atoms): 461 to 536 s each on 16 vCPUs (AMD EPYC).", "r²SCAN single point with a search for lower states in our DFT code, 4 runs (269 to 270 atoms): 144 to 615 s each on 16 vCPUs (AMD EPYC, Intel Xeon).", "r²SCAN rough single points on the proposed forms in our DFT code, 4 runs (270 atoms): 115 to 340 s each on 16 vCPUs (AMD EPYC, AMD EPYC 9755, Intel Xeon 6975P-C, Intel Xeon Platinum 8259CL).", "relaxations with a learned potential, and not DFT, 6 runs (270 atoms): 6 to 16 s each on one shared H100.", "HSE06 relaxation in our DFT code, 3 runs (269 to 270 atoms): 361 to 459 s each on 16 vCPUs (AMD EPYC).", "HSE06 single point with a search for lower states in our DFT code (269 atoms): 43 s on one H200.", "HSE06 relaxation in our DFT code (270 atoms): 716 s on 32 vCPUs (AMD EPYC).", "HSE06 single point with a search for lower states in our DFT code, 3 runs (270 atoms): 769 to 1,085 s each on 32 vCPUs (AMD EPYC).", "r²SCAN relaxation in our DFT code, 3 runs (270 atoms): 12 to 21 s each on one H100.", "r²SCAN single point with a search for lower states in our DFT code (270 atoms): 16 s on one H100.", "HSE06 relaxation in our DFT code, 6 runs (270 to 539 atoms): 22 to 79 s each on one H100.", "HSE06 single point with a search for lower states in our DFT code, 2 runs (270 atoms): 48 to 49 s each on one H100.", "HISS single point with a search for lower states in our DFT code, 2 runs (270 atoms): 988 to 1,338 s each on 32 vCPUs (AMD EPYC).", "HISS single point with a search for lower states in our DFT code (269 atoms): 66 s on one H200.", "HISS single point with a search for lower states in our DFT code (270 atoms): 60 s on one H100.", "TASK single point with a search for lower states in our DFT code, 3 runs (269 to 270 atoms): 142 to 343 s each on 16 vCPUs (AMD EPYC, Intel Xeon).", "TASK single point with a search for lower states in our DFT code (270 atoms): 17 s on one H100.", "HSE06 relaxation in our DFT code (538 atoms): 42 s on one H200."]}